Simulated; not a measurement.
{"formula": "Ag2HgSiSe2S2", "space_group": "C2", "property": "electronic permittivity and Born charges", "method": {"name": "HSE06 perturbation theory, with the ions held, on the structure from r²SCAN", "program": "dft", "known_error": "In our tests of HSE06 on 19 crystals without moments, the electronic permittivity was typically 2% from the measured one, and at worst 35% too low."}, "notes": ["Those differ slightly, which adds to the error of any difference between the runs, and can by itself fail a check.", "The indices and the reflectance, at normal incidence, hold well below the gap and above the vibrations, and the polarisability is by Clausius and Mossotti's relation. A single permittivity is a mean over directions, and the single index and the reflectance follow from the mean electronic permittivity. The principal indices are listed lowest first, and the birefringence is their spread.", "Tensors have x along a and y in the plane of a and b, and a Born tensor is that of the atom at its site's listed position, with a row for each direction of the field.", "The structure's stability wasn't tested in HSE06.", "The values leave out spin–orbit coupling.", "The remaining notes are on the crystal's structure and ground state.", "r²SCAN puts Cu's and Ag's filled d levels too high, so such a compound's gap is typically 0.6 to 1.1 eV too narrow, and can close."], "caution": "Some of these results are doubtful; see the notes after them.", "values": {"electronic_permittivity": 6.81, "refractive_index": 2.61, "principal_refractive_indices": [2.549, 2.634, 2.645], "birefringence": 0.096, "reflectance_below_the_gap": 0.199, "electronic_polarisability_Å3_per_formula_unit": 30.1, "electronic_permittivity_tensor": [[6.59, 0, -0.19], [0, 6.94, 0], [-0.19, 0, 6.91]], "born_charges_e": [{"site": "Ag", "mean": 1.16, "tensor": [[1.27, 0.09, 0.16], [-0.04, 1.05, 0.07], [0.04, -0.04, 1.16]]}, {"site": "Hg", "mean": 2.7, "tensor": [[2.18, 0, -0.51], [0, 3.22, 0], [-0.71, 0, 2.71]]}, {"site": "Si", "mean": 2.84, "tensor": [[2.56, 0, -0.62], [0, 3.01, 0], [-0.09, 0, 2.95]]}, {"site": "Se", "mean": -1.8, "tensor": [[-1.52, -0.16, 0.06], [-0.01, -1.78, 0.7], [-0.14, 0.76, -2.12]]}, {"site": "S", "mean": -2.12, "tensor": [[-2.12, -0.54, 0.34], [-0.89, -2.38, 0.76], [0.5, 0.73, -1.87]]}]}, "structure": {"cell": {"a": 13.01, "b": 5.686, "c": 5.719, "beta": 115.34}, "sites": [["Ag", "4c", 0.2474, 0, 0.2932], ["Hg", "2a", 0, 0.567, 0], ["Si", "2b", 0, 0.0476, 0.5], ["Se", "4c", 0.1254, 0.8135, 0.8263], ["S", "4c", 0.1044, 0.2489, 0.3724]], "relaxed_in": "r²SCAN", "starting_structure": "a calculated one from the Open Quantum Materials Database"}, "ground_state": {"method": "r²SCAN", "program": "dft", "energy_above_hull_meV_per_atom": 37, "magnetic_order": "none"}, "notes_on_the_results": {"notes": ["The field's k-mesh was a little too coarse. So HSE06's response is corrected by two thirds of the change that r²SCAN shows from that mesh to a converged one, since HSE06's electronic permittivity changed by about that share in our tests. Uncorrected, the mean electronic permittivity is 6.73.", "Where the gap without exact exchange is narrow or closed, as it is here, HSE06's electronic permittivity can be far off."]}, "run_times": {"this_property": ["HSE06 single point (8 atoms, 48 k-points): 23 s on 16 vCPUs (AMD EPYC).", "HSE06 DFPT permittivity and Born charges with their ground state (8 atoms, 48 k-points): 15 min on 16 vCPUs (AMD EPYC).", "HSE06 DFPT permittivity and Born charges with their ground state (8 atoms, 180 k-points): 36 min on 32 vCPUs (AMD EPYC).", "r²SCAN DFPT permittivity and Born charges with their ground state, 2 runs (8 atoms): 70 s (48 k-points) and 3.4 min (180 k-points) on 16 vCPUs (AMD EPYC).", "r²SCAN DFPT permittivity and Born charges with their ground state (8 atoms, 128 k-points, 784-point k-mesh for the density and further k-points of its own for the field's response): 3.1 min on 16 vCPUs (AMD EPYC).", "Together these used 25 vCPU-hours."]}}